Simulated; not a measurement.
{"property": "binding energies and charge levels of a defect pair", "host": "wurtzite GaN", "formula": "GaN", "space_group": "P6_3mc", "defect": "B on a site of Ga next to Mg on a site of Ga", "symbol": "B_Ga–Mg_Ga", "method": "The defects' values and the gaps are calculated by DFT, and not measured. The main ones are the hybrid HSE06's, with r²SCAN's beside them where those were obtained. The program is the DFT code, a plane-wave PAW code, at 420 eV, with one mean-value k-point in each supercell. In every functional the cell is held at r²SCAN's lattice, and the host's sites and the distances between them are r²SCAN's. At each charge r²SCAN relaxed many starts in the small cell (sites, bonds made or broken, spins and random moves), and the best of those in the main cell. HSE06 then relaxed the best few at the charges that might be stable, with further starts where a carrier might settle on one atom. Charged cells have Kumagai and Oba's correction (Phys. Rev. B 89, 195205), by our own code, with the static permittivity. Band edges are the perfect crystal's in the same functional, a hybrid's from a coarse mesh plus r²SCAN's change to a fine one, and they aren't shifted to the measured gap. As a check of the size, r²SCAN's lowest structures were relaxed again in the large cell. There is no spin–orbit coupling, dispersion term or vibrational energy. Each run's spin is collinear and fixed. Open shells with no net spin were tried only on dangling bonds in a covalent crystal, or where some moments had turned over by themselves. Holes on separate anions were mostly tried only with parallel spins, so their net spin is undecided.", "known_error": "Against 60 measured levels of pairs, most of them in Si and none a deep one in an oxide, this method's HSE06 missed by 0.09 eV on average and by at most 0.42, so close levels or spins may be in the wrong order, and 14 of the 60 came out metastable or at or beyond a band's edge. Against 18 measured binding energies HSE06 missed by 0.21 eV on average and by at most 0.74, nearly always binding too strongly. Other functionals' values weren't checked against measurements. Levels in wide-gap oxides and nitrides are probably less sure, since they move with the share of exact exchange. The large cell moved about 95% of r²SCAN's levels and bindings by 0.09 eV or less, though it tends to move a layered host's further. Searching 61 defects again, with three times the random moves, found a lower state in HSE06 for 5 of them, by 0.2 to 0.5 eV, and at 7 of 183 stable charges.", "definitions": "The two parts are nearest neighbours of their kinds of site, and an interstitial lies beside its partner or on an atom beside it. A binding energy is the separate parts' energy less the pair's, so it's positive where they attract. At a fixed charge the parts share it in the cheapest way that their counted states allow, which may leave a hole (h⁺) or an electron (e⁻) to the crystal. At a given Fermi level each has its own stable charge, and electrons come and go at that level. A neutral defect is the lowest of its neutral state and its charged ones with their carriers given to the crystal, at the band's edge or self-trapped. Each charge has the lowest sites, shape and spin that were found for it, so a level may join states on unlike sites. Levels are thermodynamic. Stable charges, structures and unlabelled values are HSE06's. A level at or just beyond an edge is of a localised state, and may lie inside the real gap, above all where HSE06's is too narrow. Another functional's values are for the same charges, from its own valence band, and may lie outside its own gap. They're left out where no such state was obtained in it, or its lowest isn't counted. A state isn't counted if a carrier has over 30% of its weight spread on the far half of the atoms, so shallow, hydrogen-like levels are missing, and such a donor or acceptor shows as charged across the gap. Nor is one in which the host breaks down at an extreme charge, by joining its anions with more holes than the parts bring or by further atoms leaving their sites, though most that have a milder charge's shape do count, as do most pairs with v_O at +2. Such states weren't searched in full. A state's energy is its cell's less the perfect cell's, with its electrons exchanged at the valence band's top and no reservoir for its atoms. Its nearest atoms are in Å from its middle. An atom's moment is the spin in its share of the cell, which can be a neighbour's dangling bond's. A small v is a vacancy.", "notes_with_values_in_HSE06_unless_they_name_another_method": ["Some of these results are doubtful; see the notes after them."], "band_gap_eV": {"HSE06": 3.2, "r2SCAN": 2.35}, "binding_energies": {"at_fixed_charge": [{"reaction": "B_Ga(0) + Mg_Ga(0) → B_Ga–Mg_Ga(0)", "binding_eV": {"HSE06": 0.57}}, {"reaction": "B_Ga(0) + Mg_Ga(-1) → B_Ga–Mg_Ga(-1)", "binding_eV": {"HSE06": 0.11, "r2SCAN": 0.11, "r2SCAN_in_the_large_cell": 0.09}}], "by_fermi_level_in_HSE06": [{"fermi_level": "the valence band's top", "reaction": "B_Ga(+1) + Mg_Ga(0) + e⁻ → B_Ga–Mg_Ga(0)", "doubt": "Undecided, since in HSE06 it would move by +0.3 eV with the rearranged states that aren't counted.", "binding_eV": {"HSE06": 0.52}}, {"fermi_level": "mid-gap", "reaction": "B_Ga(0) + Mg_Ga(-1) → B_Ga–Mg_Ga(-1)", "binding_eV": {"HSE06": 0.11}}, {"fermi_level": "the conduction band's bottom", "reaction": "B_Ga(0) + Mg_Ga(-1) → B_Ga–Mg_Ga(-1)", "binding_eV": {"HSE06": 0.11}}], "between_neutral_defects_in_HSE06": {"binding_eV": {"HSE06": 0.57}, "with_their_carriers_in_the_crystal": []}, "further_apart_in_r2SCAN": {"charge": -1, "about": "Some pairings beyond nearest neighbours, on the nearest pair's kinds of site, each relaxed once at its spin, with no search. A negative energy means that it's bound more strongly.", "pairings": [{"sites_apart_Å": 4.5, "energy_above_the_nearest_pair_eV": {"r2SCAN": 0.1}}, {"sites_apart_Å": 4.5, "energy_above_the_nearest_pair_eV": {"r2SCAN": 0.12}}]}}, "stable_charges_in_HSE06": [0, -1], "charge_transition_levels": [{"transition": "(0/-1)", "above_valence_band_eV": {"HSE06": 0.59, "r2SCAN": 0.12, "r2SCAN_in_the_large_cell": 0.12}, "below_conduction_band_in_HSE06_eV": 2.61}], "parts_alone": {"B_Ga": {"stable_charges_in_HSE06": [1, 0], "charge_transition_levels": [{"transition": "(+1/0)", "above_valence_band_eV": {"HSE06": 0.04, "r2SCAN": -0.42, "r2SCAN_in_the_large_cell": -0.44}, "below_conduction_band_in_HSE06_eV": 3.15}]}, "Mg_Ga": {"stable_charges_in_HSE06": [0, -1], "charge_transition_levels": [{"transition": "(0/-1)", "above_valence_band_eV": {"HSE06": 0.13}, "below_conduction_band_in_HSE06_eV": 3.07}]}}, "states": [{"method": "HSE06", "charge": 1, "stable_for_fermi_levels_eV": null, "net_spin_μB": 2, "structure": "One B lies 0.56 Å from a 4-fold site of Ga, with 3 N at 1.49 to 1.55 Å. One Mg lies on a 4-fold site of Ga, with 4 N at 2.00 to 2.27 Å. Those two atoms are 3.09 Å apart. Its largest moments, in μB, are 0.83 on N and 0.65 on N.", "energy_eV": {"HSE06": 5488.962}, "of_which_Kumagai_Oba_correction_eV": 0.031}, {"method": "HSE06", "charge": 0, "stable_for_fermi_levels_eV": [0.0, 0.59], "net_spin_μB": 1, "structure": "One B lies 0.55 Å from a 4-fold site of Ga, with 3 N at 1.48 to 1.55 Å. One Mg lies on a 4-fold site of Ga, with 4 N at 2.03 to 2.13 Å. Those two atoms are 3.18 Å apart. Its largest moments, in μB, are 0.83 on N.", "energy_eV": {"HSE06": 5488.727}, "of_which_Kumagai_Oba_correction_eV": 0, "nearest_atoms": ["B -1.01 -1.22 0.08", "Mg 1.01 1.22 -0.08", "N -0.70 0.06 -0.60", "N -1.96 -2.22 -0.58", "N -0.65 -1.41 1.57", "N 2.72 0.34 -0.74", "N 1.04 1.31 1.95", "N 1.04 3.18 -0.73", "N 1.29 -2.51 -0.81"], "next_state_found": {"method": "HSE06", "higher_by_eV": {"HSE06": 0.03}, "net_spin_μB": 1, "structure": "One B lies 0.48 Å from a 4-fold site of Ga, with 3 N at 1.48 to 1.55 Å. One Mg lies on a 4-fold site of Ga, with 4 N at 2.02 to 2.15 Å. Those two atoms are 2.80 Å apart. Its largest moments, in μB, are 0.82 on N."}}, {"method": "HSE06", "charge": -1, "stable_for_fermi_levels_eV": [0.59, 3.2], "net_spin_μB": 0, "structure": "One B lies on a 4-fold site of Ga, with 4 N at 1.59 to 1.70 Å. One Mg lies on a 4-fold site of Ga, with 4 N at 2.03 to 2.10 Å. Those two atoms are 3.12 Å apart.", "energy_eV": {"HSE06": 5489.314}, "of_which_Kumagai_Oba_correction_eV": 0.277, "nearest_atoms": ["B -0.80 -1.34 0.00", "Mg 0.80 1.34 0.00", "N -0.84 0.15 -0.55", "N -2.14 -2.17 -0.53", "N 0.59 -2.14 -0.54", "N -0.77 -1.35 1.70", "N 2.50 0.45 -0.65", "N 0.83 1.41 2.05", "N 0.82 3.30 -0.64"]}], "search": {"charges_tried": [-3, -2, -1, 0, 1, 2, 3], "r2SCAN_relaxations_in_the_small_cell": 360, "r2SCAN_relaxations_in_the_main_cell": 23, "HSE06_relaxations": 13}, "host_crystal": {"lattice": "relaxed in r²SCAN", "primitive_cell_Å": ["3.1830 0.0000 0.0000", "-1.5915 2.7566 0.0000", "0.0000 0.0000 5.1833"], "atoms_Å": ["Ga 0.0000 1.8377 0.0001", "Ga 1.5915 0.9189 2.5917", "N 0.0000 1.8377 1.9530", "N 1.5915 0.9189 4.5447"], "static_permittivity_in_r2SCAN_xx_yy_zz": [9.6, 9.6, 10.6], "supercells": {"small": {"atoms": 72, "nearest_image_Å": 9.9}, "main": {"atoms": 156, "nearest_image_Å": 12.6, "matrix": [[3, -1, 1], [-2, -3, 2], [1, -2, -2]], "k_point": [0.23, 0.27, 0.25]}, "large": {"atoms": 312, "nearest_image_Å": 16.4}}}, "notes_on_the_results": {"notes_with_values_in_HSE06_unless_they_name_another_method": ["B_Ga–Mg_Ga(+3) has a state in which atoms of the host have joined or left their sites to take the further holes, which isn't counted. It would lie under the less positive charges for a Fermi level below 0.11 eV."]}, "run_times": ["search of many r²SCAN relaxations, four at a time, in the small cell, 10 runs (72 atoms): 345 to 1,194 s each on 16 vCPUs (AMD EPYC).", "r²SCAN relaxation, in the main cell, 28 runs: 49 to 189 s each on 8 vCPUs (AMD EPYC, Intel Xeon).", "HSE06 band edges, in the primitive cell (4 atoms): 11 s on 32 vCPUs (AMD EPYC).", "r²SCAN band edges, in the primitive cell, 2 runs (4 atoms): 6 to 9 s each on 32 vCPUs (AMD EPYC).", "HSE06 relaxation, in the main cell, 14 runs: 6 to 23 s each on one H100.", "r²SCAN relaxation, in the large cell: 58 s on 32 vCPUs (AMD EPYC).", "r²SCAN relaxation, in the large cell, 2 runs: 6 to 9 s each on one H100."]}